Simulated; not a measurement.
{"formula": "La2Al2Ge3", "space_group": "C2/m", "property": "surface energy and work function", "of": {"face": "(0 1 0)", "termination": "La2Al2Ge3, with La2Al2Ge3 at 2.15 Å beneath it as cut"}, "method": {"name": "r²SCAN on a slab", "program": "dft", "known_error": "In our r²SCAN tests, work functions were 0.2 eV too low on average and up to 0.7 (37 faces of 16 crystals), and five elements' mean surface energies within 21% of measurement; compounds' are untested."}, "notes": ["The surface stress is rough: in our test on one face of a metal, it went from 0.8 to 1.9 N/m with the mesh and the thickness.", "The slab is bare and stoichiometric. A learned potential (PET-OMat) chose its cut and starting positions, from which r²SCAN relaxed it. A reconstruction may have been missed, and no other thickness was tried."], "values": {"surface_energy_J_per_m2": 1.03, "work_function_eV": 3.48, "tensile_surface_stress_averaged_over_directions_N_per_m": 0.8, "outer_atoms_move_out_from_slab_middle_A": {"Ge": {"least": -0.18, "greatest": 0.23}, "La": {"least": -0.16, "greatest": -0.01}, "Al": {"least": -0.28, "greatest": 0.03}}}, "structure": {"cell": {"a": 16.098, "b": 4.298, "c": 12.003, "beta": 126.36}, "sites": [["La", "4i", 0.1023, 0, 0.447], ["La", "4i", 0.2324, 0, 0.8387], ["Al", "4i", 0.0887, 0, 0.1522], ["Al", "4i", 0.4536, 0, 0.1863], ["Ge", "4i", 0.1076, 0, 0.9564], ["Ge", "4i", 0.3459, 0, 0.7001], ["Ge", "4i", 0.4215, 0, 0.3738]], "relaxed_in": "r²SCAN", "starting_structure": "a calculated one from the Alexandria database", "slab": {"atoms": 70, "thickness_A": 10.7, "surface_cell": {"a": 12.0, "b": 13.19, "gamma": 79.3}}}, "ground_state": {"method": "r²SCAN", "program": "dft", "energy_above_hull_meV_per_atom": 17, "magnetic_order": "none"}, "notes_on_the_results": {"notes": ["The cut breaks 12.9 La–Ge (3.13 to 3.29 Å), 7.7 La–Al (3.35 to 3.55 Å) and 5.1 Al–Ge (2.55 to 2.58 Å) bonds per nm², for the two new faces together."]}, "run_times": {"this_property": ["The learned potential PET-OMat, first guess at the structure, which DFT may not use (14 atoms): 10 s on 4 vCPUs (AMD EPYC).", "The learned potential PET-OMat, screening and relaxations of candidate slabs, 3 runs (at most 112 atoms): from 26 s (1 face) to 4.0 min (16 faces) on 16 vCPUs, summing to 5.5 min.", "r²SCAN relaxation in a fixed cell, 4 runs (cell with vacuum): from 53 s (28 atoms, 27 k-points, 5 steps) to 86 s (28 atoms, 45 k-points, 5 steps) on 16 vCPUs (Intel Xeon), summing to 4.8 min.", "r²SCAN single point, 7 runs: from 50 s (28 atoms, 91 k-points, cell with vacuum) to 2.4 min (70 atoms, 25 k-points, cell with vacuum) on 16 vCPUs (Intel Xeon), summing to 10 min.", "Together these used 5.5 vCPU-hours.", "These runs were for 4 cuts of its faces together."]}}